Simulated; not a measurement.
{"fragment": "CH3", "formula": "CH3", "covered_by": "F*, 12 in the cell, or 11.8 a nm²", "face": "Ru(0001)", "about": "Part of a network of reactions for the thermal atomic layer deposition of Ru on itself. The slab was cut from the crystal at rev-vdW-DF2's lattice (a = 2.711, c = 4.276 Å), and is 6.4 Å thick, with its lowest 50% of atoms held. In rev-vdW-DF2's tests of this slab with Cl, CO and an adatom, a finer k-mesh than the energies' moved an energy of adsorption by up to 0.01 eV (0.5%), a wider cell (where the site was the same) by 0.01 eV (0.6%), and more held layers by 0.07 eV (3.3%), where the percentages are of those energies' mean size.", "method": "Plane-wave PAW DFT in our DFT code. rev-vdW-DF2 made the structures and vibrations, from starts that learned potentials proposed, and r²SCAN+rVV10, optB88-vdW and RPBE are single points on those structures. optB88-vdW is close kin to rev-vdW-DF2, so their agreement shows little. RPBE has no dispersion, so it binds large fragments too weakly, to the slab and to each other. A star marks what is adsorbed. Energies are electronic, with no zero-point energy unless they say so. PET-MAD ran with D3 dispersion. The slab is Ru64, with its lowest 32 atoms held, in a cell of 1.02 nm² by 22.5 Å, with a dipole correction. Its k-mesh is 2×2 shifted for structures and 3×3 shifted for energies, which are extrapolated from a Gaussian smearing of 0.2 eV. Each energy had a search for lower electronic states. rev-vdW-DF2's also tested for a magnet, and the other methods have spin only where it found one. In a bond or a structure the slab's atoms are marked (s) and the layer's (l), and z is from the slab's highest atom under the layer alone. Atoms count as bonded within 1.22 times the sum of their covalent radii plus 0.1 Å, and hollows of different stacking aren't told apart. Wavenumbers are with the slab held still, so by the reduced mass the stretch of a bond to one of its atoms is too low, by up to about half where that atom is much the lighter. The layer is held still too, so the stretch of a heavy atom's bond to one of its light atoms can be several times too low. The layer's copies are spectators, and whatever the equation names is added to them. Every structure has that same count, which stay whole on the slab but are arranged anew, and its energy is taken against the layer alone, as its own search arranged it, which needn't be the lowest way. What is added can squeeze the spectators into the rest of a small cell, which can cost more than on a wide face at this coverage. Only a metal atom that is added, bare or in a complex, may bond to spectators, and not if one of its ligands is their like. Any other bond to one counts as another species, and so as another step. Whether such a layer would form, or last at a process's temperature, isn't tested here.", "the_layer_alone_in_rev-vdW-DF2": {"copies_by_their_bonds": {"F to 3 Ru": 8, "F to 1 Ru": 4}}, "known_errors": ["Against 9 binding energies of H, O and small molecules on Ru, Rh and Ir, derived from measurements, the mean absolute error was 0.33 eV (29% of the mean size) in rev-vdW-DF2, 0.49 (43%) in r²SCAN+rVV10, 0.33 (29%) in optB88-vdW and 0.29 (25%) in RPBE. In rev-vdW-DF2, all of them were too strong. RPBE's error is mostly that of NH₃ and two alkanes, which it binds too weakly or not at all. In rev-vdW-DF2, 7 differences between them of over 0.2 eV (0.61 on average) were 25% off, and 100% had the right sign. So rev-vdW-DF2 missed our pass mark (0.2 eV and 25%, with differences under 50% off and 85% right in sign). Trends between faces are barely tested. No measured case had a halogen, a precursor or a large ligand, or was on Mo or a compound.", "That check is of clean faces. Among spectators only two values were checked, water's binding among O on Ru and CO's barrier to burning among O on Rh (with 0.44 of a layer, against the measured 0.5), and the mean absolute error was 0.18 eV (20% of the mean size) in rev-vdW-DF2, 0.33 (37%) in r²SCAN+rVV10, 0.18 (21%) in optB88-vdW and 0.27 (30%) in RPBE. These are too few for a pass.", "A lower arrangement may exist. A fragment that is no step's reactant has seldom had such a start.", "Of 161 random states and tops on covered faces, a search twice as long from another seed found one lower by over 0.1 eV for 29 (18%), by 1.12 eV at most, and only a higher one for 25. It found one for 1 of the 2 that had none.", "In 14 random cases with no spin in the narrower cells, VASP's r²SCAN+rVV10 gave the saddles' heights over their two ends within 0.008 eV of this program's on average (1.0% of their mean size), and 0.04 eV at worst."], "search": "The learned potential PET-MAD relaxed 72 starts, and then 32 changes to the lowest. Some were set aside, as it bonded to a spectator (22 starts). Another learned potential relaxed the lowest again. DFT relaxed 5 of the proposed structures.", "reaction": "CH3(g) → CH3*", "its_energy_eV": {"covered": {"rev-vdW-DF2": -1.77, "r²SCAN+rVV10": -1.54, "optB88-vdW": -1.66, "RPBE": -0.98, "range": "0.79 eV, 53% of their mean size (0.23 eV without RPBE)", "signs": "agree"}, "clean": {"rev-vdW-DF2": -2.48, "r²SCAN+rVV10": -2.46, "optB88-vdW": -2.33, "RPBE": -1.78}}, "rise_from_the_clean_face_eV": {"rev-vdW-DF2": 0.72, "r²SCAN+rVV10": 0.93, "optB88-vdW": 0.68, "RPBE": 0.8, "range": "0.25 eV, 32% of their mean size (0.25 eV without RPBE)", "signs": "agree"}, "in_rev-vdW-DF2": {"bonded": "C to 2 Ru", "bonded_on_the_clean_face": "C to 3 Ru", "bonds_to_the_slab_Å": {"C1–Ru(s)": [2.21, 2.32]}, "own_bonds_Å": {"C1–H2": 1.1, "C1–H3": 1.13, "C1–H4": 1.1}, "bader_charge_e": -0.04, "bader_charges_e": {"C1": -0.34, "H2": 0.14, "H3": 0.07, "H4": 0.09}, "work_function_eV": {"the_layer_alone": 7.5, "with_it": 7.46}, "wavenumbers_cm-1": "217 236 345 389 644 724 1239 1256 1364 2681 2934 3008", "to_the_nearest_spectators_Å": ["H2–F(l) 2.20", "H3–F(l) 2.37", "H4–F(l) 2.44"], "structure_Å": "C1 0.00 0.00 1.82; H2 0.61 0.72 2.39; H3 -1.05 0.39 2.00; H4 0.07 -1.00 2.27; Ru(s) -1.31 0.35 -0.06; Ru(s) 1.33 0.29 0.08; F(l) -0.01 2.77 1.88; F(l) -3.14 -0.65 1.67; F(l) 1.50 -2.84 1.57"}, "run_times": ["a search for a fragment's layers with the learned potential PET-MAD (88 atoms): 1,569 s on 16 vCPUs (AMD EPYC).", "anneals by molecular dynamics, and relaxations with a learned potential, and not DFT (76 atoms): 120 s on one shared H100.", "relaxations with a learned potential, and not DFT, 2 runs (76 to 80 atoms): 1 to 2 s each on one shared H100.", "rev-vdW-DF2 relaxation of a slab in our DFT code, 9 runs (76 to 80 atoms): 44 to 151 s each on 16 vCPUs (AMD EPYC, Intel Xeon).", "rev-vdW-DF2 single point on a slab in our DFT code, with a search for lower electronic states, 4 runs (76 to 80 atoms): 32 to 321 s each on 16 vCPUs (AMD EPYC, Intel Xeon).", "a search for a fragment's poses with the learned potential PET-MAD (68 atoms): 67 s on 16 vCPUs (AMD EPYC).", "a search for a fragment's poses among spectators with the learned potential PET-MAD (80 atoms): 216 s on 16 vCPUs (AMD EPYC).", "r²SCAN+rVV10 single point on a slab in our DFT code, with a search for lower electronic states, 2 runs (76 to 80 atoms): 122 to 521 s each on 16 vCPUs (AMD EPYC, Intel Xeon).", "optB88-vdW single point on a slab in our DFT code, with a search for lower electronic states, 2 runs (76 to 80 atoms): 39 to 75 s each on 16 vCPUs (AMD EPYC, Intel Xeon).", "RPBE single point on a slab in our DFT code, with a search for lower electronic states, 2 runs (76 to 80 atoms): 35 to 39 s each on 16 vCPUs (AMD EPYC).", "rev-vdW-DF2 force constants of an adsorbate by finite differences in our DFT code (80 atoms): 688 s on 16 vCPUs (Intel Xeon)."]}